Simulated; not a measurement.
{"formula": "Ni2NbSn", "space_group": "Fm-3m", "property": "Bader charges", "method": {"name": "r²SCAN, with Bader's analysis of the density", "program": "our DFT code", "known_error": "In our tests on over 100 crystals, our DFT code's and VASP's mean charges of an element differed by 0.01 e in the median, and by about 0.3 e at most, in perchlorates, where our DFT code's match a calculation with all the electrons."}, "notes": ["A Bader charge is not an oxidation state: in a salt it's usually smaller, and in an alloy it also counts how the atoms share the space.", "Our own script averages the atoms' charges, and gives any maximum of the density on a bond between two like atoms of a non-metal or metalloid to those atoms.", "Electrons between the atoms, as in an electride, count as an atom's unless the density has a maximum there.", "The values leave out spin–orbit coupling.", "The remaining notes are on the crystal's structure and ground state.", "A real form can lie above another if it is made at high pressure or temperature. DFT can also misrank two forms, as r²SCAN puts rutile above anatase, and hcp Co above bcc."], "values": {"mean_charges_e": {"Ni": -0.57, "Nb": 1.09, "Sn": 0.04}, "mean_basin_volumes_Å3": {"Ni": 13.2, "Nb": 14.1, "Sn": 17.6}}, "structure": {"cell": {"a": 6.149}, "sites": [["Ni", "8c", 0.25, 0.25, 0.25], ["Nb", "4a", 0, 0, 0], ["Sn", "4b", 0.5, 0.5, 0.5]], "relaxed_in": "r²SCAN", "starting_structure": "a measured one from the Crystallography Open Database"}, "ground_state": {"method": "r²SCAN", "program": "our DFT code", "energy_above_hull_meV_per_atom": 87, "magnetic_order": "none"}, "notes_on_the_results": {"notes": ["The remaining notes are on the crystal's structure and ground state.", "Another structure of this formula, one from Alexandria in space group P6_3/mmc, lies 47 meV per atom below the crystal."]}, "run_times": {"this_property": ["Our DFT code, r²SCAN single point with Bader charges (4 atoms, 15×15×15 k-mesh): 13 s on 4 vCPUs (Intel Xeon)."]}}